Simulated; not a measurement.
{"formula": "Pt2TiSn", "space_group": "Cmcm", "property": "optical response and colour of a metal", "method": {"name": "r²SCAN", "program": "dft", "known_error": "In our tests on 21 metals, its reflectance near 633 nm missed the measured one by 4 percentage points in the median, but by 19 to 28 in copper, TiN and AuAl₂, and in an earlier test by 38 in VN."}, "notes": ["The spectrum is that of independent particles, without local fields or spin–orbit coupling. The free electrons' damping isn't calculated, but taken as 0.1 eV. The transitions between bands are smeared by 0.1 eV, and their lifetimes, which would smooth peaks and dips, are left out.", "A reflectance is a flat surface's at normal incidence, and the colour is that of its mirror reflection in daylight. They and ε are means over polarisations. The film is free-standing and has that mean ε, and the sunlight is AM1.5G. The sphere is far smaller than the wavelength, and a value for a range is a mean over photon energy. The dip is the lowest clear local minimum from 390 to 750 nm, and its place is only rough.", "The lowest plasmon is taken as the first energy at which ε₁ rises through zero with an ε₂ under 2, or under 5 if that zero is sharp. The strongest peak of energy loss can lie far higher. Over 8 eV ε₁ often grazes zero, so the plasmon can be many eV wide, and another zero could have counted. Its energy hasn't been tested against measurement."], "structure": {"cell": {"a": 3.201, "b": 12.894, "c": 6.794}, "sites": [["Pt", "8f", 0, 0.1047, 0.0389], ["Ti", "4c", 0, 0.4745, 0.25], ["Sn", "4c", 0, 0.7452, 0.25]], "relaxed_in": "r²SCAN", "starting_structure": "a calculated one from the Alexandria database"}, "values": {"unscreened_plasma_energy_of_free_electrons_eV": 3.84, "least_unscreened_plasma_energy_over_polarisations_eV": 3.14, "polarisation_of_plasmon_and_onset": "along a", "lowest_plasmon_eV": 12.52, "interband_onset_eV": null, "reflectance_percent": {"450 nm": 53, "550 nm": 52, "633 nm": 54, "650 nm": 54}, "permittivity_at_633_nm": {"ε1": 4.8, "ε2": 24}, "dip_in_reflectance": {"wavelength_nm": 400, "reflectance_percent": 49}, "interband_ε2": {"0.5 eV": 37, "0.75 eV": 31, "1 eV": 38, "1.25 eV": 33, "1.5 eV": 29, "2 eV": 23, "3 eV": 17, "5 eV": 10}, "colour_CIELAB": {"L*": 78, "a*": 1, "b*": 0, "C*": 1}, "sunlight_absorbed_by_an_opaque_piece_percent": 44, "daylight_through_a_10_nm_film_percent": 20, "width_of_hyperbolic_range_eV": 0.0, "absorption_of_a_small_sphere_in_water_um2_per_um3": {"400 to 700 nm": 11, "700 to 1350 nm": 4.2}, "mean_interband_ε2_from_800_to_2500_nm": 33}, "ground_state": {"method": "r²SCAN", "program": "dft", "energy_above_hull_meV_per_atom": 109, "magnetic_order": "none"}, "notes_on_the_results": {"notes": ["The free electrons' plasma energy is 3.84 eV (4.9 along a, 3.1 along b and 3.2 along c). The plasmon is given for light polarised along a, where the crystal conducts best. That polarisation's ε₁ first rises through zero at 1.49 eV, but with an ε₂ of 21 that is too damped to count as a plasmon. The lowest zero that is sharp, or has little loss, is the plasmon at 12.52 eV.", "Up to 8 eV, the mean ε₂ of the transitions between bands has a local peak of 38 at 1.0 eV. For light polarised along a, the ε₂ of the transitions between bands is already over 1 at 0.3 eV, the lowest energy that is looked at, so no onset is given. A clear window, in which it stays under 1 just above the plasmon, is looked for only where the plasmon lies under 5 eV.", "At 633 nm, by axis, ε is 5.0 + 20i along a, −2.1 + 27i along b and 12 + 24i along c. Depending on the polarisation, it reflects 50% along a, 60% along b and 52% along c, a contrast of 10 points.", "The absorption of a small sphere of it in water has no strong, clear peak between 0.5 and 5 eV, but rises to 52 μm² per μm³ by 5 eV. The sphere's plasmon needs ε₁ near −3.5 and a small ε₂.", "From 0.43 eV to 2.30 eV, ε₁ is negative for one polarisation and positive for another, and that is the widest of several such stretches. But to count as hyperbolic it has to be larger in size than ε₂ in both, and no such range is 0.05 eV wide. Within that stretch it comes nearest at 0.65 eV, where ε is −31 + 41i along a, 31 + 41i along b and −2.8 + 27i along c."]}, "run_times": {"this_property": ["r²SCAN single point with independent-particle optics (8 atoms, 540 k-points, 270-point k-mesh for the optics, 136 bands, k·p interpolation between the k-points): 2.8 min on 4 vCPUs (Intel Xeon)."]}}